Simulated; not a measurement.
{"formula": "Sr3RhSn3", "space_group": "C2/m", "property": "electric field gradients and quadrupole couplings", "method": {"name": "r²SCAN", "program": "dft", "known_error": "In our tests on 74 crystals, 83 quadrupole couplings of various elements lay typically 10% from the measured ones, and within 25% four times in five, though small ones can be far off."}, "notes": ["The gradients are for atoms at rest. Vzz is the tensor's principal value of largest size. A coupling is the size of eQVzz/h, for the isotope's tabulated quadrupole moment Q (Stone, IAEA, INDC(NDS)-0833, 2021). A site's number counts its element's sites in the structure's order.", "Spin–orbit coupling is left out, which can move the gradients at and beside Sn. In our tests it moved some heavy elements' by next to nothing, and Bi's in Bi₂Se₃ by over half."], "caution": "Some of these results are doubtful; see the notes after them.", "values": {"sites": {"Sr1": {"Vzz_1e21_V_per_m2": -3.07, "asymmetry": 0.1, "Vzz_axis": "towards a neighbouring Rh", "isotope": "87Sr", "quadrupole_coupling_size_MHz": 22.7, "highest_NQR_line_MHz": 3.78}, "Sr2": {"Vzz_1e21_V_per_m2": -1.29, "asymmetry": 0.91, "Vzz_axis": "at 76° to its shortest bond (to Sn)", "isotope": "87Sr", "quadrupole_coupling_size_MHz": 9.54, "highest_NQR_line_MHz": 1.48}, "Sr3": {"Vzz_1e21_V_per_m2": -2.17, "asymmetry": 0.22, "Vzz_axis": "towards a neighbouring Sn", "isotope": "87Sr", "quadrupole_coupling_size_MHz": 16.0, "highest_NQR_line_MHz": 2.66}, "Rh": {"Vzz_1e21_V_per_m2": 5.14, "asymmetry": 0.44}, "Sn1": {"Vzz_1e21_V_per_m2": -14.3, "asymmetry": 0.76}, "Sn2": {"Vzz_1e21_V_per_m2": -15.8, "asymmetry": 0.94}, "Sn3": {"Vzz_1e21_V_per_m2": 18.4, "asymmetry": 0.02}}}, "structure": {"cell": {"a": 11.888, "b": 4.812, "c": 15.792, "beta": 109.68}, "sites": [["Sr", "4i", 0.0186, 0, 0.3862], ["Sr", "4i", 0.0993, 0, 0.9188], ["Sr", "4i", 0.2428, 0, 0.235], ["Rh", "4i", 0.2586, 0, 0.6049], ["Sn", "4i", 0.3291, 0, 0.4582], ["Sn", "4i", 0.3887, 0, 0.9221], ["Sn", "4i", 0.4559, 0, 0.7565]], "relaxed_in": "r²SCAN", "starting_structure": "a calculated one from the Alexandria database"}, "ground_state": {"method": "r²SCAN", "program": "dft", "energy_above_hull_meV_per_atom": 29, "magnetic_order": "none"}, "notes_on_the_results": {"notes": ["At Rh, Sn1, Sn2 and Sn3, a coarser mesh of k-points may change the gradient by up to a quarter, or by 0.04 × 10²¹ V/m² where it is small.", "Where the asymmetry is near 1, Vzz's sign and axis say little."]}, "run_times": {"this_property": ["r²SCAN single point with electric field gradients, 2 runs (14 atoms): 17 s (240 k-points) and 26 s (432 k-points) on 16 vCPUs (AMD EPYC)."]}}